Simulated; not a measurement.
{"formula": "C20H32O2Si4", "space_group": "P-1", "property": "effective masses", "method": {"name": "r²SCAN+rVV10 without spin–orbit coupling or phonons, as the bare bands' conductivity masses, averaged over each edge's carriers at 300 K", "program": "The DFT code and BoltzTraP2 26.3.1"}, "notes": ["A carrier's mass is the harmonic mean over directions.", "The distance to the next band is the least at one k-point, among the states within 0.1 eV of the edge.", "A density-of-states mass gives the effective density of states at 300 K, and can lie under the conductivity mass where a band isn't parabolic.", "Values are capped at 50 mₑ. A heavier mass is only rough, and the interpolation's noise can make it far too light.", "Coordinates of k are in the reciprocal axes of the conventional cell.", "The remaining notes are on the crystal's structure and ground state.", "In a crystal of molecules, the gap in r²SCAN+rVV10 was typically 35 to 45% narrower than by G₀W₀ in our tests."], "values": {"electron_mass_mₑ": 18, "electron_masses_by_direction_mₑ": {"at 10° from [101]": 12, "at 25° from the normal to the bc plane": 16, "at 19° from b": 39}, "electron_density_of_states_mass_mₑ": 9.6, "effective_density_of_conduction_states_at_300_K_per_cm3": 7.5e+20, "conduction_bottom_at": "zone-boundary point k = (0.5, 0.5, 0.5)", "distance_to_the_next_conduction_band_eV": 0.22, "hole_mass_mₑ": 7.4, "hole_masses_by_direction_mₑ": {"at 14° from b": 4.4, "at 14° from the normal to the bc plane": 5.7, "normal to the ab plane": "over 50"}, "hole_density_of_states_mass_mₑ": 6.8, "effective_density_of_valence_states_at_300_K_per_cm3": 4.5e+20, "valence_top_at": "zone-boundary point k = (0.5, 0, 0)", "distance_to_the_next_valence_band_eV": 0.01}, "structure": {"cell": {"a": 6.255, "b": 8.309, "c": 11.403, "alpha": 80.52, "beta": 87.21, "gamma": 70.56}, "sites": [["H", "2i", 0.0331, 0.305, 0.16], ["H", "2i", -0.0011, 0.8194, 0.2852], ["H", "2i", 0.1015, 0.8556, 0.4726], ["H", "2i", 0.126, 0.2916, 0.3663], ["H", "2i", 0.1564, 0.2622, 0.0212], ["H", "2i", 0.1541, 0.5971, 0.2915], ["H", "2i", 0.1141, 0.738, 0.154], ["H", "2i", 0.1962, 0.4281, 0.0874], ["H", "2i", 0.1439, 0.9499, 0.8752], ["H", "2i", 0.1852, 0.3916, 0.7839], ["H", "2i", 0.1752, 0.3355, 0.5681], ["H", "2i", 0.1505, 0.8954, 0.6754], ["H", "2i", 0.3316, 0.5383, 0.731], ["H", "2i", 0.2925, 0.7344, 0.9369], ["H", "2i", 0.3838, 0.4192, 0.8762], ["H", "2i", 0.3229, 0.9066, 0.9996], ["Si", "2i", 0.4449, 0.1384, 0.1798], ["Si", "2i", 0.4186, 0.7599, 0.2727], ["C", "2i", 0.1839, 0.2981, 0.1059], ["C", "2i", 0.1449, 0.7272, 0.249], ["C", "2i", 0.2971, 0.2586, 0.4006], ["C", "2i", 0.2724, 0.8229, 0.5068], ["C", "2i", 0.3248, 0.2832, 0.5158], ["C", "2i", 0.3479, 0.413, 0.7845], ["C", "2i", 0.3004, 0.8464, 0.6222], ["C", "2i", 0.3046, 0.8644, 0.9159], ["C", "2i", 0.4838, 0.1905, 0.3294], ["C", "2i", 0.4591, 0.7609, 0.4342], ["O", "2i", 0.4125, 0.9479, 0.1978]], "relaxed_in": "r²SCAN+rVV10", "starting_structure": "a measured one from the Crystallography Open Database"}, "ground_state": {"method": "r²SCAN+rVV10", "program": "dft", "energy_above_hull_meV_per_atom": 95, "magnetic_order": "none"}, "notes_on_the_results": {"notes": ["Holes, whose edge lies at the zone-boundary point k = (0.5, 0, 0): 4.37 mₑ at 14° from b, 5.66 at 14° from the normal to the bc plane and 650 normal to the ab plane, with a harmonic mean of 7.37. Their density-of-states mass, with all bands and valleys, is 6.85 mₑ. At the edge's own wavevector, the next band lies 0.23 eV lower. Among the states within 0.1 eV of the edge, that vertical distance falls to about 0.01 eV.", "The remaining notes are on the crystal's structure and ground state.", "Its volume ends 10% smaller than in the measured structure from which it began. The calculation leaves out thermal and zero-point expansion."], "on_the_method": {"known_error": "We have no test on crystals of molecules or on bands as narrow as its electrons' and holes', whose masses depend strongly on the functional, and whose real carriers often hop as small polarons."}}, "run_times": {"this_property": ["r²SCAN+rVV10 single point with band energies, 5 runs (58 atoms, 24 k-points): from 18 s (bands at 53 k-points) to 46 s (bands at 320 k-points) on 16 vCPUs (AMD EPYC), summing to 2.7 min.", "BoltzTraP2, band interpolation and Boltzmann transport (58 atoms, 6 bands, 402 irreducible k-points): 5 s on 4 vCPUs (AMD EPYC).", "Together these used 43 vCPU-minutes."]}}